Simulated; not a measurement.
{"formula": "HfTi3Si4", "space_group": "Pm", "property": "optical response and colour of a metal", "method": {"name": "r²SCAN", "program": "dft", "known_error": "In our tests on 21 metals, its reflectance near 633 nm missed the measured one by 4 percentage points in the median, but by 19 to 28 in copper, TiN and AuAl₂, and in an earlier test by 38 in VN."}, "notes": ["The spectrum is that of independent particles, without local fields or spin–orbit coupling. The free electrons' damping isn't calculated, but taken as 0.1 eV. The transitions between bands are smeared by 0.1 eV, and their lifetimes, which would smooth peaks and dips, are left out.", "A reflectance is a flat surface's at normal incidence, and the colour is that of its mirror reflection in daylight. They and ε are means over polarisations. The film is free-standing and has that mean ε, and the sunlight is AM1.5G. The sphere is far smaller than the wavelength, and a value for a range is a mean over photon energy.", "The lowest plasmon is taken as the first energy at which ε₁ rises through zero with an ε₂ under 2, or under 5 if that zero is sharp. The strongest peak of energy loss can lie far higher. Over 8 eV ε₁ often grazes zero, so the plasmon can be many eV wide, and another zero could have counted. Its energy hasn't been tested against measurement."], "values": {"unscreened_plasma_energy_of_free_electrons_eV": 2.53, "polarisation_of_plasmon_and_onset": "none, as they are those of the mean ε", "lowest_plasmon_eV": 18.78, "interband_onset_eV": null, "reflectance_percent": {"450 nm": 45, "550 nm": 48, "633 nm": 50, "650 nm": 51}, "permittivity_at_633_nm": {"ε1": 2.3, "ε2": 18}, "interband_ε2": {"0.5 eV": 72, "0.75 eV": 47, "1 eV": 39, "1.25 eV": 31, "1.5 eV": 26, "2 eV": 18, "3 eV": 13, "5 eV": 12}, "colour_CIELAB": {"L*": 75, "a*": 1, "b*": 4, "C*": 4}, "sunlight_absorbed_by_an_opaque_piece_percent": 46, "daylight_through_a_10_nm_film_percent": 27, "width_of_hyperbolic_range_eV": 0.0, "absorption_of_a_small_sphere_in_water_um2_per_um3": {"400 to 700 nm": 15, "700 to 1350 nm": 5.2}, "mean_interband_ε2_from_800_to_2500_nm": 40}, "structure": {"cell": {"a": 5.059, "b": 3.666, "c": 6.613, "beta": 90.5}, "sites": [["Hf", "1a", 0, 0, 0], ["Ti", "1a", 0.2435, 0, 0.4992], ["Ti", "1b", 0.4972, 0.5, 0.1481], ["Ti", "1b", 0.7435, 0.5, 0.6475], ["Si", "1a", 0.5132, 0, 0.8633], ["Si", "1a", 0.7225, 0, 0.3716], ["Si", "1b", 0.0143, 0.5, 0.2912], ["Si", "1b", 0.2326, 0.5, 0.7697]], "relaxed_in": "r²SCAN", "starting_structure": "a calculated one from the Open Quantum Materials Database"}, "ground_state": {"method": "r²SCAN", "program": "dft", "energy_above_hull_meV_per_atom": 17, "magnetic_order": "none"}, "notes_on_the_results": {"notes": ["The mean ε₁ first rises through zero at 0.30 eV, but with an ε₂ of 107 that is too damped to count as a plasmon. The lowest zero that is sharp, or has little loss, is the plasmon at 18.78 eV.", "The mean ε₂ of the transitions between bands is already over 1 at 0.3 eV, the lowest energy that is looked at, so no onset is given. A clear window, in which it stays under 1 just above the plasmon, is looked for only where the plasmon lies under 5 eV.", "The absorption of a small sphere of it in water has no strong, clear peak between 0.5 and 5 eV, but rises to 36 μm² per μm³ by 5 eV. The sphere's plasmon needs ε₁ near −3.5 and a small ε₂.", "From 0.91 eV to 1.87 eV, ε₁ is negative for one polarisation and positive for another, and that is the widest of several such stretches. But to count as hyperbolic it has to be larger in size than ε₂ in both, and no such range is 0.05 eV wide. Within that stretch it comes nearest at 1.08 eV, where ε is −2.9 + 36i along b and 3.8 + 39i at 12° from c."]}, "run_times": {"this_property": ["r²SCAN single point with independent-particle optics (8 atoms, 480 k-points, 240-point k-mesh for the optics, 98 bands, k·p interpolation between the k-points): 91 s on 4 vCPUs (AMD EPYC)."]}}